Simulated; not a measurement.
{"formula": "RbK2AmV2O8", "space_group": "P-3m1", "property": "band gap", "method": {"name": "HSE06, without phonons or spin–orbit coupling", "program": "our DFT code", "known_error": "We have no test on such magnets, and in our tests on four magnetic dioxides of actinides HSE06 missed the measured gap by 0.3 eV on average."}, "notes": ["The least direct gap is taken within one spin.", "With americium this gap may depend on the code: in our one test, of its diiodide, VASP's was 0.4 eV narrower than our DFT code's.", "HSE06's band edges were sought on its k-mesh, at points where the ground state's bands lie at or near their edges, and where its own levels pointed to a narrower gap. So a place that symmetry doesn't fix is usually taken from those bands, and is only rough.", "HSE06 with spin–orbit coupling isn't set up here for magnets.", "Spin–orbit coupling, which is left out, splits a partly filled f shell, and may change this gap markedly.", "Coordinates of k are in the reciprocal axes of the conventional cell.", "The remaining notes are on the crystal's structure and ground state.", "Nearly all the compounds of Am from which the hull is built are copies of like elements' compounds, so a missing competing phase is likelier than usual.", "A partly filled 5f shell has several states in r²SCAN, and a calculation can end in one that is up to 0.1 eV per atom above the lowest, with another gap and another ranking of the magnetic orders. In our tests against measurement, r²SCAN bound trivalent americium too weakly, by about 0.8 eV for each Am atom, and tetravalent by 0.4. So it can make americium divalent where it really isn't.", "The ground state's moments on americium are the spins alone, without the orbital moments that spin–orbit coupling brings. In trivalent americium, the usual kind, the orbital moment cancels the spin, so americium may really have no moment.", "r²SCAN puts the filled 5f levels of americium too high and the empty ones too low, so the real gap may be much wider than r²SCAN's, as it was by 1.5 to 2 eV in our tests of three dioxides.", "The ground state's two gaps alone don't show whether spin–orbit coupling has inverted the bands.", "r²SCAN can choose the wrong magnetic order, or give one to a crystal that really has none."], "caution": "The crystal's structure or ground state is in some doubt; see the notes after the results.", "structure": {"cell": {"a": 6.045, "c": 7.653}, "sites": [["Rb", "1a", 0, 0, 0], ["K", "2d", "1/3", "2/3", 0.312], ["Am", "1b", 0, 0, 0.5], ["V", "2d", "1/3", "2/3", 0.7595], ["O", "2d", "1/3", "2/3", 0.975], ["O", "6i", 0.1783, 0.8217, 0.6787]], "relaxed_in": "r²SCAN", "starting_structure": "a guess, made by putting other elements into another crystal's structure, with its cell estimated from like compounds, by learned potentials and a fit to DFT's volumes"}, "values": {"band_gap_eV": 3.13, "gap_type": "indirect", "valence_top_at": "L", "conduction_bottom_at": "near k = (0.17, 0.17, 0)", "least_direct_gap_eV": 3.17, "least_direct_gap_at": "L", "band_gap_with_spin_orbit_eV": null}, "ground_state": {"method": "r²SCAN", "program": "our DFT code", "energy_above_hull_meV_per_atom": 11, "band_gap_eV": 0.6, "band_gap_with_spin_orbit_eV": 0.36, "magnetic_order": "ferromagnetic", "kind_of_order_is_decided_in_this_method": false}, "notes_on_the_results": {"notes": ["Both edges belong to the majority spin.", "The remaining notes are on the crystal's structure and ground state.", "The magnetic order is undecided, since the lowest states are too close to rank with confidence."]}, "run_times": {"this_property": ["Our DFT code, HSE06 single point with band energies, 2 runs (14 atoms, 36 k-points, bands at 3 k-points, spin-polarised): 66 s to 1.8 min each on 16 vCPUs.", "Our DFT code, PBEsol+U single point, 2 runs (14 atoms, 18 k-points, spin-polarised): 13 s each on 4 vCPUs (Intel Xeon).", "Our DFT code, PBEsol+U search for the lowest filling of the orbitals (14 atoms, 18 k-points, spin-polarised, light settings): 28 s on 4 vCPUs (Intel Xeon).", "Together these used 50 vCPU-minutes."]}}